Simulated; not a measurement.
{"formula": "LiDySn", "space_group": "P6_3mc", "property": "electric field gradients and quadrupole couplings", "method": {"name": "r²SCAN", "program": "our DFT code", "known_error": "In our tests on 74 crystals, 83 quadrupole couplings of various elements lay typically 10% from the measured ones, and within 25% four times in five, though small ones can be far off."}, "notes": ["The gradients are for atoms at rest. Vzz is the tensor's principal value of largest size. A coupling is the size of eQVzz/h, for the isotope's tabulated quadrupole moment Q (Stone, IAEA, INDC(NDS)-0833, 2021). A site's number counts its element's sites in the structure's order.", "Spin–orbit coupling is left out, which can move the gradients at and beside Sn. In our tests it moved some heavy elements' by next to nothing, and Bi's in Bi₂Se₃ by over half.", "In our tests on five metals of lanthanides with 4f in the core, each relaxed in both codes, our DFT code's and VASP's gradients at atoms other than the lanthanide and Pt differed by up to a quarter, and small ones and their asymmetries by more.", "Any hyperfine field from the 4f moments of Dy is left out.", "The remaining notes are on the crystal's structure and ground state.", "Dy is calculated as trivalent, with its 4f electrons held in the core, so their moment and levels are left out. Its PAW file is pslibrary's, regenerated with an added f projector that was set by agreement with VASP.", "The ground state's values with spin–orbit coupling are our DFT code's without it, plus the changes that VASP finds in r²SCAN, since our DFT code can't add it with our PAW files that hold 4f electrons in the core."], "caution": "Some of these results are doubtful; see the notes after them.", "structure": {"cell": {"a": 9.315, "c": 7.349}, "sites": [["Li", "2b", "1/3", "2/3", 0], ["Li", "6c", 0.1668, 0.8332, 0.3818], ["Dy", "2a", 0, 0, 0.1729], ["Dy", "6c", 0.4883, 0.5117, 0.679], ["Sn", "2b", "1/3", "2/3", 0.4135], ["Sn", "6c", 0.1667, 0.8333, 0.9429]], "relaxed_in": "r²SCAN", "starting_structure": "a calculated one from the Materials Project"}, "values": {"sites": {"Li1": {"Vzz_1e21_V_per_m2": 0.07, "asymmetry": 0.0, "Vzz_axis": "along c (towards a neighbouring Sn)", "isotope": "7Li", "quadrupole_coupling_size_MHz": 0.067, "highest_NQR_line_MHz": 0.033}, "Li2": {"Vzz_1e21_V_per_m2": 0.1, "asymmetry": 0.01, "Vzz_axis": "along c", "isotope": "7Li", "quadrupole_coupling_size_MHz": 0.096, "highest_NQR_line_MHz": 0.048}, "Dy1": {"Vzz_1e21_V_per_m2": null}, "Dy2": {"Vzz_1e21_V_per_m2": null}, "Sn1": {"Vzz_1e21_V_per_m2": 3.41, "asymmetry": 0.0}, "Sn2": {"Vzz_1e21_V_per_m2": 5.77, "asymmetry": 0.22}}}, "ground_state": {"method": "r²SCAN", "program": "our DFT code", "energy_above_hull_meV_per_atom": 0, "magnetic_order_without_4f_moments": "none"}, "notes_on_the_results": {"notes": ["In 10²¹ V/m², Vzz comes out as −8.72 (asymmetry 0.00) at Dy1 and −8.55 (asymmetry 0.04) at Dy2. That isn't given as a value, since the 4f electrons are frozen as a round shell, which leaves out their own gradient.", "At Sn1 and Sn2, a coarser mesh of k-points may change the gradient by up to a quarter, or by 0.04 × 10²¹ V/m² where it is small.", "The remaining notes are on the crystal's structure and ground state.", "The ground state's bands, in r²SCAN, touch or overlap only slightly, and that functional can close a real gap."]}, "run_times": {"this_property": ["Our DFT code, r²SCAN single point with electric field gradients, 2 runs (24 atoms): 19 s (189 k-points) and 31 s (441 k-points) on 16 vCPUs (AMD EPYC)."]}}